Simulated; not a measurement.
{"formula": "UFe2Zn20", "space_group": "Fd-3m", "property": "magnetic ground state among collinear orders", "method": {"name": "r²SCAN", "program": "dft", "known_error": "On compounds of Ce, Yb and the actinides in our tests, it told rightly whether a magnet has a net moment or is an antiferromagnet in 29 of 41, and gave moments to 30 of 43 that have no magnetic order. Its competing phases and elements may have used any of our builds. Put on one zero, their energies agreed within 0.13 meV per atom in nine of ten, but about one magnetic run in fifty ended in another state."}, "notes": ["The moments are spins alone, and a site's is that within a sphere whose radius is about 0.4 of its atom's shortest bond.", "A label such as Zn1 counts that element's sites, in the structure's order.", "The values with spin–orbit coupling rest on a further run, with no atom moved and the spins started along c. All the others leave it out. A small change in an actinide's spin doesn't show that the coupling matters little.", "The polarisation is averaged over about 0.1 eV.", "Moments that are too large can reverse the polarisation's sign, as they do in iron.", "r²SCAN puts the magnetic metals Cr, Fe and Co too low in energy beside many of their compounds, so one that has been made can seem unstable, most of all where that element is among its competing phases.", "A partly filled 5f shell has several states in r²SCAN, and a calculation can end in one that is up to 0.1 eV per atom above the lowest, with another gap and another ranking of the magnetic orders. In our tests, r²SCAN's volumes for metals with moments on uranium ran from 4% too small to 7% too large.", "The moments on uranium are the spins alone, without the orbital moment, which opposes the spin and is usually as large or larger. The real moments on uranium, and their order, may be quite different, and in many such metals they vanish.", "The fillings of the 5f orbitals in these states weren't compared, so some of the difference between them may not be a coupling of the spins.", "In our tests r²SCAN made most magnetic metals' net moments too large, a few by over half. A weak moment can be several times too large, and even a large one may not be real.", "DFT can miss strong correlation in the 5f bands of uranium, so the real states at the Fermi level may be quite different."], "caution": "Some of these results are doubtful; see the notes after them.", "values": {"magnetic_order": "ferrimagnetic", "kind_of_order_is_decided_in_this_method": true, "net_moment_μB_per_formula_unit": 1.46, "magnetisation_T": 0.05, "site_moments_μB": {"U": 2.39, "Fe": [1.85, -1.97], "Zn1": [0.07, 0.03], "Zn2": [0.04, 0.0]}, "spin_polarisation_at_fermi_level_percent": 17, "with_spin_orbit": {"sizes_of_spin_moments_μB": {"U": 2.2, "Fe": {"from": 1.81, "to": 2.02}}, "net_spin_moment_μB_per_formula_unit": 0.96}, "without_it_on_the_same_k_points": {"sizes_of_spin_moments_μB": {"U": 2.38, "Fe": {"from": 1.81, "to": 2.04}}, "net_spin_moment_μB_per_formula_unit": 1.14}, "list_of_orders_from_another_structure_or_filling": [{"order": "the ground state's order (spins opposed in half of the Fe–Fe pairs at 4.93 Å, 3/4 of the Fe–U pairs at 5.78 Å and none of the U–U pairs at 6.04 Å)", "energy_meV_per_magnetic_atom": -134}, {"order": "spins opposed in 2/3 of the Fe–Fe pairs at 4.93 Å, half of the Fe–U pairs at 5.78 Å and none of the U–U pairs at 6.04 Å", "energy_meV_per_magnetic_atom": -114}, {"order": "spins opposed in 7/12 of the Fe–Fe pairs at 4.93 Å, 54% of the Fe–U pairs at 5.78 Å and 3/4 of the U–U pairs at 6.04 Å", "energy_meV_per_magnetic_atom": -106}, {"order": "Fe opposed to U (spins opposed in none of the Fe–Fe pairs at 4.93 Å, all of the Fe–U pairs at 5.78 Å and none of the U–U pairs at 6.04 Å)", "energy_meV_per_magnetic_atom": -92}, {"order": "parallel spins", "energy_meV_per_magnetic_atom": 0}]}, "structure": {"origin_choice": 2, "cell": {"a": 13.963}, "sites": [["U", "8a", 0.125, 0.125, 0.125], ["Fe", "16d", 0.5, 0.5, 0.5], ["Zn", "16c", 0, 0, 0], ["Zn", "48f", 0.4893, 0.125, 0.125], ["Zn", "96g", 0.0589, 0.0589, 0.3267]], "relaxed_in": "r²SCAN", "starting_structure": "a calculated one from the Materials Project"}, "ground_state": {"method": "r²SCAN", "program": "dft", "energy_above_hull_meV_per_atom": 33}, "notes_on_the_results": {"notes": ["By their coarse meshes of k-points, the list's energies can be several meV off.", "The runs in the list of orders had another structure, spin state or filling of the orbitals than the ground state, so their energies don't measure the coupling of its spins.", "Spins are opposed in half of the Fe–Fe pairs at 4.94 Å and in 3/4 of the Fe–U pairs at 5.79 Å.", "This is the lowest state found from 15 collinear starts. The list's distances and energies, per U or Fe atom, are from rougher runs with fewer k-points, on the structure to which parallel spins first relaxed. With the two compared states relaxed and with the full k-points, this state lies 86 meV per U or Fe atom below parallel spins. The list leaves out further states, from −104 up.", "Parallel spins gain 48 meV per U or Fe atom by a distortion that changes the crystal's symmetry, to which an opposed order led, and the comparison allows for that. Much of that gain may come from another filling of the f orbitals, and not from the atoms' moves.", "In its magnetic order, a distortion strains the crystal by up to 0.4% and shifts atoms by up to 0.03 Å, which is averaged out in the structure that is given."]}}